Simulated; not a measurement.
{"formula": "MgMn2SnO6", "space_group": "R3", "property": "phonon spectrum", "method": {"name": "harmonic phonons by finite displacements in r²SCAN+U", "program": "The DFT code for the forces and phonopy 4.13 for the dynamical matrices, with our own scripts for the force constants, their interpolation and the sums", "known_error": "In our tests of r²SCAN on magnetic insulators, mostly with a U, the highest optical frequency at Γ, without any longitudinal shift, was typically 1% from the measured one and at worst 35% (17 crystals), and the entropy, which lacks the spins' part, up to 22% too low (4). Those tests had phonopy's usual interpolation, and not this one, which hasn't been tested against measurement. It's least sure for the softest sound waves, which it can make too stiff or too soft, and so for the displacements, above all in layers, chains or molecules."}, "notes": ["The force constants are from frozen waves at 4 distinct wavevectors, on a superlattice that is at least 10 Å across.", "The LO–TO splitting is from Born charges and ε∞ found by perturbation theory with PBEsol+U, on the crystal as relaxed in PBEsol+U, with a U of 3.9 eV on Mn, so the longitudinal modes and the highest frequency are less sure than the rest.", "The sums over the modes are given whether or not the crystal survives to each temperature, and leave out anharmonicity, thermal expansion and the spins' part.", "An instability between the calculated wavevectors could be missed, as could a weak one to a uniform strain.", "The Debye temperature is that of a Debye spectrum with the same mean frequency, and can lie far from the usual one, which rests on the sound waves.", "Wavevectors q are in the reciprocal axes of the conventional cell.", "The values leave out spin–orbit coupling.", "The remaining notes are on the crystal's structure and ground state.", "In our tests on oxides, the gap in r²SCAN with a U missed measured ones by 0.5 eV on average, and was about as often too wide as too narrow.", "r²SCAN+U can choose the wrong magnetic order, or give one to a crystal that really has none."], "structure": {"cell": {"a": 5.167, "c": 14.057}, "sites": [["Mg", "3a", 0, 0, 0], ["Mn", "3a", 0, 0, 0.2036], ["Mn", "3a", 0, 0, 0.7166], ["Sn", "3a", 0, 0, 0.5102], ["O", "9b", 0.0053, 0.2922, 0.1134], ["O", "9b", 0.0338, 0.6954, 0.2724]], "relaxed_in": "r²SCAN+U (U = 1.7 eV on Mn)", "starting_structure": "a calculated one from the Alexandria database"}, "values": {"has_imaginary_modes": false, "highest_frequency_cm-1": 642, "optical_frequencies_at_gamma_cm-1": [157, 207, 207, 228, 256, 256, 289, 298, 298, 330, 330, 365, 365, 371, 398, 432, 432, 484, 484, 487, 504, 504, 513, 547, 617, 617, 627], "frequencies_at_zone_boundary_cm-1": {"q = (0, 0, 3/2)": [98, 98, 151, 172, 172, 199, 216, 265, 265, 303, 303, 309, 340, 340, 361, 363, 363, 382, 437, 437, 473, 473, 499, 533, 533, 555, 600, 600, 612, 630], "q = (1/2, 0, 1/2)": [106, 116, 147, 151, 171, 208, 218, 254, 255, 277, 289, 309, 326, 339, 345, 361, 371, 402, 434, 469, 478, 487, 504, 519, 534, 554, 566, 607, 626, 642], "q = (0, 1/2, 1)": [109, 122, 159, 173, 180, 191, 208, 242, 257, 276, 286, 295, 317, 336, 359, 366, 386, 390, 423, 454, 472, 503, 507, 520, 538, 556, 576, 598, 618, 637]}, "dispersion_cm-1": {"(ζ, 0, 0)": {"ζ = 0": [0, 0, 0, 157, 207, 210, 228, 256, 261, 289, 298, 301, 330, 346, 365, 370, 371, 398, 432, 438, 484, 487, 504, 504, 513, 547, 588, 617, 622, 627], "ζ = 3/4*": [94, 107, 145, 171, 183, 194, 220, 245, 261, 284, 300, 310, 334, 341, 355, 360, 369, 396, 429, 455, 474, 483, 506, 530, 534, 553, 573, 603, 618, 635], "ζ = 3/2": [109, 122, 159, 173, 180, 191, 208, 242, 257, 276, 286, 295, 317, 336, 359, 366, 386, 390, 423, 454, 472, 503, 507, 520, 538, 556, 576, 598, 618, 637]}, "(ζ, ζ, 0)": {"ζ = 0": [0, 0, 0, 157, 207, 210, 228, 256, 261, 289, 298, 301, 330, 346, 365, 370, 371, 398, 432, 438, 484, 487, 504, 504, 513, 547, 588, 617, 622, 627], "ζ = 1/3*": [113, 138, 144, 156, 168, 207, 216, 226, 262, 272, 293, 314, 329, 339, 348, 363, 375, 395, 424, 458, 484, 495, 506, 528, 540, 552, 561, 599, 624, 641], "ζ = 1/2": [109, 122, 159, 173, 180, 191, 208, 242, 257, 276, 286, 295, 317, 336, 359, 366, 386, 390, 423, 454, 472, 503, 507, 520, 538, 556, 576, 598, 618, 637]}, "(0, 0, ζ)": {"ζ = 0": [0, 0, 0, 169, 207, 207, 231, 256, 256, 298, 298, 323, 330, 330, 365, 365, 380, 399, 432, 432, 484, 484, 490, 504, 504, 546, 585, 617, 617, 627], "ζ = 3/4*": [62, 63, 111, 178, 187, 198, 220, 258, 263, 295, 308, 325, 330, 336, 359, 366, 373, 390, 433, 437, 471, 487, 495, 513, 519, 551, 597, 609, 611, 629], "ζ = 3/2": [98, 98, 151, 172, 172, 199, 216, 265, 265, 303, 303, 309, 340, 340, 361, 363, 363, 382, 437, 437, 473, 473, 499, 533, 533, 555, 600, 600, 612, 630]}}, "density_of_states": {"bin_width_cm-1": 40, "percent_of_modes": [0, 1, 5, 5, 7, 6, 8, 8, 10, 10, 4, 6, 9, 9, 4, 8, 1]}, "mean_frequency_cm-1": 368, "mean_frequency_by_element_cm-1": {"Mg": 300, "Mn": 271, "Sn": 209, "O": 438}, "debye_temperature_of_the_mean_frequency_K": 706, "widest_gap_cm-1": 18, "branch_groups": [{"branches": 18, "range_cm-1": [0, 402], "kinetic_energy_percent": {"O": 40, "Mn": 29, "Mg": 16, "Sn": 15}}, {"branches": 12, "range_cm-1": [420, 642], "kinetic_energy_percent": {"O": 90}}], "zero_point_energy_meV_per_atom": 68.5, "vibrational_free_energy_meV_per_atom": {"50 K": 68, "100 K": 67, "200 K": 61, "298 K": 47, "600 K": -31, "1000 K": -191}, "vibrational_entropy_J_per_K_mol_atoms": {"50 K": 0.6, "100 K": 3.1, "200 K": 10.2, "298 K": 16.9, "600 K": 31.9, "1000 K": 44.0}, "isochoric_heat_capacity_J_per_K_mol_atoms": {"50 K": 1.7, "100 K": 6.2, "200 K": 14.5, "298 K": 18.9, "600 K": 23.2, "1000 K": 24.3}, "isochoric_specific_heat_at_298_K_J_per_g_K": 0.543, "mean_on_site_force_constant_N_per_m": {"Mg": 139, "Mn": 295, "Sn": 422, "O": 199}, "rms_displacement_along_one_axis_at_298_K_Å": {"Mg": 0.073, "Mn": 0.064, "Sn": 0.058, "O": 0.073}, "rms_displacement_along_one_axis_at_0_K_Å": {"Mg": 0.051, "Mn": 0.038, "Sn": 0.03, "O": 0.053}, "rms_displacement_by_axis_at_298_K_Å": {"Mg": {"c": 0.074, "perpendicular to c": 0.073}, "Mn": {"c": 0.067, "perpendicular to c": 0.063}, "Sn": {"c": 0.062, "perpendicular to c": 0.056}, "O": {"c": 0.076, "perpendicular to c": 0.072}}}, "ground_state": {"method": "r²SCAN+U", "program": "dft", "energy_above_hull_meV_per_atom": 53, "magnetic_order": "ferromagnetic"}, "notes_on_the_results": {"notes": ["For the interpolation, each force constant, apart from the dipoles' part, which is summed by Ewald's method, is shared among its pair's periodic images, with weights that fall as the seventh power of their distance, and the shares are then adjusted to meet Born and Huang's conditions of rotational invariance and zero stress. That leaves the modes at the superlattice's own wavevectors as they were calculated.", "The optical frequencies at Γ are without the shift of the longitudinal modes, which takes none above the highest.", "The zone's boundary is listed only where a wave doubles the cell. The softest mode there has 51% of its kinetic energy on Sn, 26% on Mn and 22% on O, and moves the atoms mostly perpendicular to c. Sn moves furthest.", "The forces are those of its calculated ferromagnetic order at 0 K.", "The dispersion's lines are in the reciprocal axes of the conventional cell, and run from Γ up to the wave that doubles the primitive cell. A point with * is interpolated, which is least sure for the lowest branches, and can make a real mode imaginary, or an imaginary one real. At ζ = 0 the longitudinal modes have their shift for that direction."]}, "run_times": {"this_property": ["r²SCAN+U single point, 93 runs (spin-polarised): from 19 s (10 atoms, 8×8×8 k-mesh) to 75 s (20 atoms, 256 k-points) on 16 vCPUs (AMD EPYC), summing to 70 min.", "PBEsol+U single point, 3 runs (10 atoms, spin-polarised): from 8 s (98 k-points) to 28 s (8×8×8 k-mesh) on 4 vCPUs (AMD EPYC), summing to 58 s.", "PBEsol+U relaxation (10 atoms, 196 k-points, spin-polarised, 6 steps): 14 s on 16 vCPUs (AMD EPYC).", "PBEsol+U single point with band energies (10 atoms, 7×7×7 k-mesh, bands at 249 k-points, spin-polarised): 18 s on 16 vCPUs (AMD EPYC).", "PBEsol+U single point with band energies, 2 runs (10 atoms, 7×7×7 k-mesh, spin-polarised): 19 s (bands at 15 k-points) and 24 s (bands at 38 k-points) on 4 vCPUs (AMD EPYC).", "PBEsol+U DFPT permittivity and Born charges with their ground state (10 atoms, 7×7×7 k-mesh, further k-points of its own for the field's response, spin-polarised): 60 s on 16 vCPUs (AMD EPYC).", "phonopy, phonon spectrum and thermal properties from given force constants (10 atoms): 5 s on 4 vCPUs (AMD EPYC).", "phonopy, phonon spectrum and thermal properties from given force constants (10 atoms): 47 s on 1 vCPU (Intel Xeon).", "phonopy, phonon density of states from given force constants (10 atoms): 21 s on 1 vCPU (Intel Xeon).", "phonopy, phonon dispersion from given force constants (10 atoms): 1 s on 1 vCPU (Intel Xeon).", "Together these used 19 vCPU-hours."]}}